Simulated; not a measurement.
{"formula": "Ru(Se2O5)(SeO4)", "space_group": "Cc", "property": "electric field gradients and quadrupole couplings", "method": {"name": "r²SCAN", "program": "dft", "known_error": "In our tests on 74 crystals, none a known magnet or with a U, 83 quadrupole couplings lay typically 10% from the measured ones, but small ones can be far off, and in four salts with nearly degenerate d orbitals Fe's Mössbauer splittings were mostly 1.6 to 3 times too large."}, "notes": ["The gradients are for atoms at rest. Vzz is the tensor's principal value of largest size. A coupling is the size of eQVzz/h, for the isotope's tabulated quadrupole moment Q (Stone, IAEA, INDC(NDS)-0833, 2021). A site's number counts its element's sites in the structure's order.", "The gradients are those of the magnetic state, whose order, uneven filling of the orbitals or slight distortion can give a site a gradient or an asymmetry that the structure's symmetry forbids. Where it makes a site's atoms differ, the largest is given. An NQR line leaves out the hyperfine field of that order, which would split it.", "The remaining notes are on the crystal's structure and ground state.", "r²SCAN can choose the wrong magnetic order, or give one to a crystal that really has none."], "caution": "The crystal's structure or ground state is in some doubt; see the notes after the results.", "values": {"sites": {"Ru": {"Vzz_1e21_V_per_m2": 14.5, "asymmetry": 0.36, "isotope": "101Ru", "quadrupole_coupling_size_MHz": 161, "highest_NQR_line_MHz": 47.2}, "Se1": {"Vzz_1e21_V_per_m2": -35.9, "asymmetry": 0.49}, "Se2": {"Vzz_1e21_V_per_m2": -13.9, "asymmetry": 0.49}, "Se3": {"Vzz_1e21_V_per_m2": -31.8, "asymmetry": 0.4}, "O1": {"Vzz_1e21_V_per_m2": 14.0, "asymmetry": 0.44, "Vzz_axis": "towards a neighbouring Se", "isotope": "17O", "quadrupole_coupling_size_MHz": 8.66, "highest_NQR_line_MHz": 2.51}, "O2": {"Vzz_1e21_V_per_m2": 13.4, "asymmetry": 0.56, "Vzz_axis": "at 14° to its shortest bond (to Se)", "isotope": "17O", "quadrupole_coupling_size_MHz": 8.3, "highest_NQR_line_MHz": 2.36}, "O3": {"Vzz_1e21_V_per_m2": 15.4, "asymmetry": 0.3, "Vzz_axis": "towards a neighbouring Se", "isotope": "17O", "quadrupole_coupling_size_MHz": 9.54, "highest_NQR_line_MHz": 2.81}, "O4": {"Vzz_1e21_V_per_m2": 18.4, "asymmetry": 0.1, "Vzz_axis": "towards a neighbouring Se", "isotope": "17O", "quadrupole_coupling_size_MHz": 11.4, "highest_NQR_line_MHz": 3.41}, "O5": {"Vzz_1e21_V_per_m2": 17.7, "asymmetry": 0.52, "Vzz_axis": "at 23° to its shortest bond (to Se)", "isotope": "17O", "quadrupole_coupling_size_MHz": 11.0, "highest_NQR_line_MHz": 3.14}, "O6": {"Vzz_1e21_V_per_m2": 18.4, "asymmetry": 0.06, "Vzz_axis": "towards a neighbouring Se", "isotope": "17O", "quadrupole_coupling_size_MHz": 11.4, "highest_NQR_line_MHz": 3.41}, "O7": {"Vzz_1e21_V_per_m2": 15.7, "asymmetry": 0.28, "Vzz_axis": "towards a neighbouring Se", "isotope": "17O", "quadrupole_coupling_size_MHz": 9.71, "highest_NQR_line_MHz": 2.87}, "O8": {"Vzz_1e21_V_per_m2": 14.4, "asymmetry": 0.32, "Vzz_axis": "towards a neighbouring Se", "isotope": "17O", "quadrupole_coupling_size_MHz": 8.91, "highest_NQR_line_MHz": 2.62}, "O9": {"Vzz_1e21_V_per_m2": 14.3, "asymmetry": 0.44, "Vzz_axis": "towards a neighbouring Se", "isotope": "17O", "quadrupole_coupling_size_MHz": 8.88, "highest_NQR_line_MHz": 2.57}}}, "structure": {"cell": {"a": 14.026, "b": 7.686, "c": 9.25, "beta": 127.96}, "sites": [["Ru", "4a", 0, 0.2456, 0], ["Se", "4a", 0.0804, 0.4683, 0.7998], ["Se", "4a", 0.2495, 0.0023, 0.2541], ["Se", "4a", 0.376, 0.4812, 0.6397], ["O", "4a", 0.0639, 0.4674, 0.9675], ["O", "4a", 0.0675, 0.3136, 0.2575], ["O", "4a", 0.1508, 0.144, 0.0795], ["O", "4a", 0.1828, 0.0954, 0.8213], ["O", "4a", 0.2391, 0.4431, 0.9259], ["O", "4a", 0.316, 0.1076, 0.6923], ["O", "4a", 0.3494, 0.1479, 0.4229], ["O", "4a", 0.4243, 0.3188, 0.2375], ["O", "4a", 0.4449, 0.4748, 0.5396]], "relaxed_in": "r²SCAN", "starting_structure": "a calculated one from the Alexandria database"}, "ground_state": {"method": "r²SCAN", "program": "dft", "energy_above_hull_meV_per_atom": 60, "magnetic_order": "antiferromagnetic"}, "notes_on_the_results": {"notes": ["By Löwdin's projections, O4's p orbital along the axis of Vzz holds 1.34 electrons, and the two across it 1.77 each on average; O5's p orbital along the axis of Vzz holds 1.31 electrons, and the two across it 1.78 each on average; O6's p orbital along the axis of Vzz holds 1.34 electrons, and the two across it 1.78 each on average. These counts move charge from anions to cations, so they compare only between sites with like neighbours, and to about 0.03 electron. In our tests such counts followed large changes of a gradient, but not always those of about 10%.", "The remaining notes are on the crystal's structure and ground state.", "Without a U, the gap in r²SCAN of a compound with moments on an open d shell can be several times too narrow.", "The ground state leaves out spin–orbit coupling, which is strong on Ru, and can change or remove the moments, and with them the order and any gap."]}, "run_times": {"this_property": ["r²SCAN single point with electric field gradients (26 atoms, 96 k-points, spin-polarised): 95 s on 16 vCPUs (AMD EPYC).", "r²SCAN single point (26 atoms, 96 k-points, spin-polarised): 2.3 min on 16 vCPUs (AMD EPYC).", "Together these used 62 vCPU-minutes."]}}